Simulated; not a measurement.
{"material": "amorphous As₂₁Se₇₉", "family": "selector and phase-change alloys", "design": {"base": "Se", "second": "As", "second_percent": 21, "third": null, "third_percent": 0, "fourth": null, "fourth_percent": 0}, "nominal_atomic_percent": {"As": 21.0, "Se": 79.0}, "method": "One cell of this glass, which learned potentials quenched from the melt and DFT then relaxed. One cell's values scatter about the glass's. The melts were cooled under a load, which was chosen to bring six trial glasses near their measured densities. So fast a quench leaves more disorder than a real glass has, and the composition may really crystallise or unmix. VASP then calculated the cells in r²SCAN+rVV10 at one k-point, without spin. A learned potential proposes how the ions follow a strain or a field, and directions in which it slides are pinned. That can leave one cell's modulus a fifth too high. The moduli are Voigt's averages, an upper bound. Neighbours are counted within 0.4 Å of the sum of their covalent radii but not across four-membered rings, and their means are over the atoms. The mean bond length averages each kind of bond's median. The formation energy is from the elements' crystals and molecules, with no correction. The electrons' responses are plain r²SCAN's. The spectrum is of independent electrons on a finer mesh, with the empty bands raised by HSE06's shift. Tauc's line is fitted where α is 100,000 to 400,000 per cm. The index is at 1550 nm, from that spectrum alone. The index leaves out the defects' absorption, below the Tauc gap or under 0.25 eV in r²SCAN. A nearly gapless cell's index can be a fifth from the others'.", "check_against_measurements": {"summary": "Against measurements on chalcogenide films and glasses, this method's mean error, and its root-mean-square error in a change, were: density 3% low and 4% (32 cases, and 1 with no value); Young's modulus 14% low and 20% (32 cases); index 7% high and 11% (18 cases); dielectric constant κ 4% high and 24% (8 cases, and 2 with no value); Tauc gap 22% low and 29% (27 cases). Over amorphous materials of all sorts, they were 1% high and 2% for 50 bond lengths, and 1% high and 13% for 53 coordination numbers. Between like materials the Tauc gap did no better than predicting no change. There were too few cases to judge dielectric constant κ. No formation energy or thermal conductivity was compared.", "properties": {"density": {"bar": "met", "least_change_taken_as_resolved": "10%"}, "Young's modulus": {"bar": "missed, with an error in a change of 20%, against a bar of 13% and 44% for predicting no change", "least_change_taken_as_resolved": "22%"}, "refractive index": {"bar": "missed, with an error in a change of 11%, against a bar of 3.5% and 22% for predicting no change", "least_change_taken_as_resolved": "13%"}, "mean bond length": {"bar": "missed, with an error in a change of 2.7% among films, against a bar of 2% and 22% for predicting no change", "least_change_taken_as_resolved": "4%"}, "mean coordination number": {"bar": "missed, with an error in a change of 13% (15% among films), against a bar of 10% and 69% for predicting no change", "least_change_taken_as_resolved": "17%"}}, "failed": {"Tauc gap, between like materials": "an error in a change of 29%, against a bar of 9% and 24% for predicting no change"}}, "atoms_in_the_cell": {"As": 22, "Se": 82}, "density_g_per_cm3": 4.37, "youngs_modulus_gpa": 11.663, "mean_coordination": 2.212, "mean_bond_length_angstrom": 2.395, "formation_energy_ev_per_atom": 0.018, "static_dielectric_constant": 8.831, "refractive_index": 2.725, "tauc_gap_ev": 1.5, "bulk_modulus_gpa": 11.882, "shear_modulus_gpa": 4.364, "electronic_dielectric_constant": 7.259, "hse06_gap_between_levels_at_gamma_ev": 1.844, "failures": [], "structure_from_the_learned_potential": {"cubic_cell_side_angstrom": 14.555, "positions_angstrom": {"As": [[1.371, 0.656, 7.011], [6.261, 10.626, 13.425], [4.637, 9.428, 10.569], [10.653, 4.102, 7.824], [11.92, 4.086, 2.603], [7.372, 12.585, 10.332], [4.311, 13.63, 14.484], [6.243, 6.96, 0.405], [13.859, 3.211, 5.61], [9.462, 7.81, 4.866], [2.989, 3.871, 13.393], [11.026, 7.687, 8.071], [10.442, 13.796, 0.965], [12.975, 14.261, 8.212], [1.621, 11.521, 14.142], [11.995, 11.521, 3.582], [2.578, 9.203, 1.951], [9.454, 6.497, 1.912], [0.623, 12.149, 3.176], [4.79, 14.27, 8.32], [13.341, 9.461, 10.13], [7.662, 14.113, 13.417]], "Se": [[14.36, 1.689, 8.552], [8.566, 3.995, 6.639], [3.115, 6.169, 12.622], [12.429, 5.26, 11.375], [12.6, 9.239, 0.891], [2.316, 7.651, 7.099], [12.555, 1.49, 11.586], [8.469, 10.504, 6.494], [4.545, 11.466, 11.922], [8.065, 8.222, 6.791], [1.387, 2.109, 5.099], [8.049, 8.07, 11.524], [4.895, 8.672, 13.964], [10.451, 10.67, 12.983], [4.772, 3.097, 10.601], [1.06, 9.611, 10.995], [1.57, 0.638, 13.084], [2.673, 2.253, 10.001], [9.188, 2.567, 4.819], [7.161, 2.063, 3.829], [4.22, 6.594, 3.691], [13.356, 7.41, 2.103], [7.656, 0.297, 11.118], [0.955, 4.138, 0.098], [10.168, 2.631, 9.694], [6.538, 11.227, 5.286], [2.324, 6.841, 2.214], [9.819, 5.867, 9.187], [4.543, 8.58, 4.775], [3.175, 12.353, 8.464], [6.522, 14.516, 4.691], [5.555, 5.857, 7.348], [11.259, 0.64, 6.798], [0.116, 4.735, 7.287], [13.36, 7.439, 8.8], [11.576, 0.547, 2.695], [14.136, 6.494, 12.372], [9.57, 0.762, 8.398], [8.699, 4.344, 1.032], [0.51, 11.71, 11.982], [8.073, 6.134, 3.838], [6.402, 5.485, 12.96], [3.551, 14.327, 2.152], [12.477, 5.587, 0.798], [12.535, 2.173, 1.261], [11.835, 3.46, 12.755], [6.206, 2.623, 8.777], [1.304, 9.163, 14.451], [6.882, 13.182, 8.052], [10.107, 12.886, 4.338], [13.767, 0.191, 13.089], [14.402, 12.485, 0.91], [3.035, 12.255, 3.086], [9.37, 1.017, 14.314], [2.455, 0.112, 10.994], [1.469, 6.035, 10.97], [5.866, 0.913, 14.273], [3.376, 3.419, 2.547], [10.753, 10.115, 2.062], [4.524, 0.228, 5.93], [11.318, 6.587, 5.938], [1.61, 2.342, 1.447], [0.819, 9.782, 3.576], [10.28, 8.796, 11.629], [8.345, 8.081, 0.459], [12.162, 9.871, 5.335], [10.902, 12.443, 11.404], [8.634, 4.738, 13.295], [14.019, 4.636, 3.684], [8.683, 12.94, 2.455], [11.998, 11.141, 7.312], [4.976, 3.609, 7.046], [6.344, 9.705, 3.563], [5.75, 11.926, 0.843], [14.26, 13.611, 6.286], [6.918, 9.307, 9.791], [14.066, 11.021, 8.44], [4.66, 4.069, 0.616], [1.803, 5.755, 5.913], [3.867, 6.736, 8.689], [9.604, 11.862, 9.599], [4.286, 10.326, 8.304]]}}, "structure_relaxed_by_dft": {"cubic_cell_side_angstrom": 14.56, "positions_angstrom": {"As": [[1.474, 0.758, 7.167], [6.211, 10.523, 13.37], [4.75, 9.337, 10.5], [10.589, 4.135, 7.767], [12.036, 3.999, 2.597], [7.434, 12.609, 10.431], [4.27, 13.593, 14.424], [6.262, 6.946, 0.364], [14.015, 3.156, 5.577], [9.565, 7.782, 4.857], [3.024, 3.712, 13.482], [11.14, 7.729, 8.045], [10.338, 13.817, 0.987], [12.955, 14.392, 8.172], [1.684, 11.414, 14.21], [11.959, 11.598, 3.701], [2.52, 9.138, 1.975], [9.478, 6.564, 1.83], [0.697, 12.142, 3.205], [4.737, 14.178, 8.479], [13.446, 9.572, 10.111], [7.662, 14.192, 13.459]], "Se": [[14.391, 1.78, 8.627], [8.518, 4.05, 6.542], [3.169, 5.99, 12.62], [12.453, 5.369, 11.378], [12.553, 9.261, 1.04], [2.241, 7.773, 7.224], [12.301, 1.666, 11.431], [8.497, 10.538, 6.297], [4.519, 11.387, 11.85], [8.183, 8.262, 6.773], [1.694, 2.312, 5.353], [8.134, 8.06, 11.514], [4.816, 8.625, 13.981], [10.438, 10.72, 12.937], [4.811, 3.102, 10.609], [1.139, 9.583, 11.037], [1.249, 0.547, 12.991], [2.67, 2.327, 10.096], [9.106, 2.596, 4.725], [7.033, 2.029, 3.888], [4.298, 6.5, 3.586], [13.3, 7.416, 2.26], [7.8, 0.328, 11.148], [0.972, 3.964, 0.128], [9.968, 2.783, 9.703], [6.465, 11.17, 5.232], [2.282, 6.793, 2.246], [9.848, 5.935, 9.147], [4.594, 8.473, 4.674], [3.154, 12.231, 8.642], [6.474, 14.49, 4.829], [5.516, 5.766, 7.222], [11.246, 0.837, 6.809], [14.41, 4.884, 7.224], [13.438, 7.48, 8.847], [11.628, 0.491, 2.659], [14.199, 6.5, 12.447], [9.587, 0.801, 8.444], [8.687, 4.394, 1.033], [0.719, 11.713, 11.983], [8.171, 6.134, 3.802], [6.415, 5.496, 12.907], [3.668, 14.25, 2.173], [12.536, 5.61, 0.86], [12.537, 2.107, 1.165], [11.798, 3.583, 12.756], [6.136, 2.527, 8.738], [1.221, 9.064, 14.474], [6.815, 13.092, 8.156], [10.038, 12.995, 4.425], [13.487, 0.111, 12.729], [14.507, 12.51, 0.934], [3.135, 12.229, 3.178], [9.32, 1.112, 14.401], [2.448, 0.142, 11.015], [1.476, 5.99, 11.013], [5.791, 0.927, 14.215], [3.389, 3.313, 2.574], [10.706, 10.202, 2.175], [4.46, 0.09, 6.073], [11.449, 6.564, 5.95], [1.766, 2.108, 1.369], [0.818, 9.773, 3.628], [10.356, 8.768, 11.641], [8.327, 8.145, 0.379], [12.111, 9.949, 5.482], [10.984, 12.4, 11.305], [8.641, 4.672, 13.276], [14.236, 4.434, 3.549], [8.613, 12.948, 2.561], [12.106, 11.33, 7.399], [4.908, 3.504, 6.999], [6.333, 9.712, 3.452], [5.743, 11.918, 0.735], [14.338, 13.805, 6.291], [7.055, 9.302, 9.747], [14.228, 11.075, 8.388], [4.679, 4.089, 0.713], [1.18, 6.284, 5.809], [3.824, 6.607, 8.593], [9.606, 11.849, 9.544], [4.27, 10.24, 8.27]]}}, "run_times": ["melt and quench on a learned NEP in LAMMPS, and an anneal on PET-MAD-S 1.6, 6 runs (97 to 104 atoms): 1,026 to 1,146 s each on 4 vCPUs (AMD EPYC).", "r²SCAN+rVV10 relaxation in VASP, 6 runs (97 to 104 atoms): 433 to 1,621 s each on 16 vCPUs (AMD EPYC, Intel Xeon).", "r²SCAN response to a field in VASP, 3 runs (97 to 104 atoms): 1,395 to 2,307 s each on 16 vCPUs (AMD EPYC, Intel Xeon).", "r²SCAN+rVV10 force constants in VASP, 3 runs (97 to 104 atoms): 516 to 942 s each on 16 vCPUs (AMD EPYC, Intel Xeon).", "r²SCAN+rVV10 elastic constants in VASP, 6 runs (97 to 104 atoms): 939 to 1,860 s each on 16 vCPUs (AMD EPYC, Intel Xeon).", "HSE06 levels in VASP, 4 runs (97 to 104 atoms): 166 to 419 s each on 16 vCPUs (AMD EPYC, Intel Xeon).", "r²SCAN optical spectrum in VASP, 4 runs (97 to 104 atoms): 440 to 786 s each on 16 vCPUs (AMD EPYC, Intel Xeon).", "r²SCAN response to a field in VASP, with no result: 66 s on 16 vCPUs (Intel Xeon)."]}